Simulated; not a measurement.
{"formula": "MnCuGaAl", "space_group": "Pmmm", "property": "magnetic ground state among collinear orders", "method": {"name": "r²SCAN", "program": "dft", "known_error": "On metals of V to Ni other than oxides and halides in our tests, it told rightly whether a magnet has a net moment or is an antiferromagnet in 82 of 96, made strong magnets' net moments 14% too large on average, and gave moments to 13 of 22 that have no magnetic order. Its competing phases and elements may have used any of our builds. Put on one zero, their energies agreed within 0.13 meV per atom in nine of ten, but about one magnetic run in fifty ended in another state."}, "notes": ["The moments are spins alone, and a site's is that within a sphere whose radius is about 0.4 of its atom's shortest bond.", "Moments that are too large can reverse the polarisation's sign, as they do in iron.", "In our tests r²SCAN made most magnetic metals' net moments too large, a few by over half. A weak moment can be several times too large, and even a large one may not be real."], "caution": "Some of these results are doubtful; see the notes after them.", "values": {"magnetic_order": "ferromagnetic", "kind_of_order_is_decided_in_this_method": true, "net_moment_μB_per_formula_unit": 2.95, "magnetisation_T": 0.64, "site_moments_μB": {"Mn": 3.2, "Cu": -0.04, "Ga": -0.09, "Al": -0.09}, "spin_polarisation_at_fermi_level_percent": -26, "list_of_orders": [{"order": "parallel spins", "energy_meV_per_magnetic_atom": 0}, {"order": "spins opposed in half of the Mn–Mn pairs at 3.59 Å, none at 3.82 Å and none at 3.89 Å", "energy_meV_per_magnetic_atom": 31}, {"order": "spins opposed in all of the Mn–Mn pairs at 3.59 Å, all at 3.82 Å and all at 3.89 Å", "energy_meV_per_magnetic_atom": 65}, {"order": "spins opposed in all of the Mn–Mn pairs at 3.59 Å, all at 3.82 Å and none at 3.89 Å", "energy_meV_per_magnetic_atom": 85}]}, "structure": {"cell": {"a": 3.605, "b": 3.818, "c": 3.885}, "sites": [["Mn", "1a", 0, 0, 0], ["Cu", "1g", 0, 0.5, 0.5], ["Ga", "1f", 0.5, 0.5, 0], ["Al", "1d", 0.5, 0, 0.5]], "relaxed_in": "r²SCAN", "starting_structure": "a calculated one from the Alexandria database"}, "ground_state": {"method": "r²SCAN", "program": "dft", "energy_above_hull_meV_per_atom": 18}, "notes_on_the_results": {"notes": ["By their coarse meshes of k-points, the list's energies can be several meV off.", "The polarisation is averaged over about 0.1 eV, and is negative since it favours the minority spin.", "This is the lowest state found from nine collinear starts. The list's distances and energies, per Mn, are from rougher runs with fewer k-points, on the structure relaxed from parallel spins. With the two compared states relaxed and with the full k-points, the best other state of short period (spins opposed in all of the pairs at 3.59 Å, all at 3.82 Å and all at 3.89 Å) lies 62 meV per Mn higher. An order that turns over less often, as with two layers up and two down, or unevenly, as with one spin in four, lies closer to parallel spins, at +28 meV per Mn with the full k-points, but isn't counted as the best other state. The list leaves out further states, from +140 up."]}}